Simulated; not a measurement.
{"formula": "Na2PbUO6", "space_group": "R3", "property": "Bader charges", "method": {"name": "r²SCAN, with Bader's analysis of the density", "program": "our DFT code", "known_error": "In our tests on over 100 crystals, our DFT code's and VASP's mean charges of an element differed by 0.01 e in the median, and by about 0.3 e at most, in perchlorates, where our DFT code's match a calculation with all the electrons."}, "notes": ["A Bader charge is not an oxidation state: in a salt it's usually smaller, and in an alloy it also counts how the atoms share the space.", "Our own script averages the atoms' charges, and gives any maximum of the density on a bond between two like atoms of a non-metal or metalloid to those atoms.", "The values leave out spin–orbit coupling.", "The remaining notes are on the crystal's structure and ground state.", "Where empty 5f levels set the gap, that in r²SCAN can be far narrower than a hybrid functional's, and we haven't tested it against measurement.", "With spin–orbit coupling a gap in r²SCAN is usually too narrow, so it needn't be nearer the real one than the gap without."], "structure": {"cell": {"a": 5.735, "c": 14.518}, "sites": [["Na", "3a", 0, 0, 0], ["Na", "3a", 0, 0, 0.4984], ["Pb", "3a", 0, 0, 0.2282], ["U", "3a", 0, 0, 0.7268], ["O", "9b", 0.0005, 0.4062, 0.4705], ["O", "9b", 0.0788, 0.7291, 0.3076]], "relaxed_in": "r²SCAN", "starting_structure": "a calculated one from the Alexandria database"}, "values": {"mean_charges_e": {"Na": 0.89, "Pb": 2.18, "U": 3.0, "O": -1.16}, "mean_basin_volumes_Å3": {"Na": 8.6, "Pb": 13.9, "U": 14.2, "O": 15.4}}, "ground_state": {"method": "r²SCAN", "program": "our DFT code", "energy_above_hull_meV_per_atom": 27, "magnetic_order": "none"}, "run_times": {"this_property": ["Our DFT code, r²SCAN single point with Bader charges (10 atoms, 7×7×7 k-mesh): 34 s on 4 vCPUs (Intel Xeon)."]}}